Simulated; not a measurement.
{"formula": "Li2TiV2S6", "space_group": "C2/m", "property": "relaxed structure and formation energy", "method": {"name": "r²SCAN", "program": "dft", "known_error": "On magnetic metals in our tests, it missed measured formation enthalpies by 0.08 eV per atom and volumes by 2% on average. Its competing phases and elements may have used any of our builds. Put on one zero, their energies agreed within 0.13 meV per atom in nine of ten, but about one magnetic run in fifty ended in another state."}, "notes": ["A learned potential took the relaxation's first steps, and DFT finished it. No distortion of lower symmetry was looked for, except any that an order of spins or orbitals brings, so the crystal may be unstable against one.", "The hull is built from a list of measured and predicted phases of these elements, in the same method. Most of those were relaxed by a learned potential and then loosely by DFT, which in a few left the potential's cell as it was.", "In our tests the cohesive energies of 22 transition metals missed by 0.4 eV per atom on average, and a compound carries its elements' errors in proportion.", "A label such as S1 counts that element's sites, in the structure's order.", "Our list of phases has no other structure of this formula, so none was compared.", "r²SCAN can give a metal moments that are too large, or that the real one lacks, and can choose the wrong order."], "caution": "Some of these results are doubtful; see the notes after them.", "structure": {"cell": {"a": 5.994, "b": 10.28, "c": 6.421, "beta": 107.14}, "sites": [["Li", "4g", 0, 0.1758, 0], ["Ti", "2c", 0, 0, 0.5], ["V", "4h", 0, 0.3472, 0.5], ["S", "4i", 0.2583, 0, 0.263], ["S", "8j", 0.2335, 0.1694, 0.7228]], "relaxed_in": "r²SCAN", "before_relaxation": {"source": "a calculated one from the Alexandria database", "space_group": "C2/m", "cell": {"a": 5.931, "b": 10.228, "c": 6.459, "beta": 106.5}, "sites": [["Li", "4g", 0, 0.1748, 0], ["Ti", "2c", 0, 0, 0.5], ["V", "4h", 0, 0.3486, 0.5], ["S", "4i", 0.2611, 0, 0.2603], ["S", "8j", 0.2348, 0.1711, 0.7223]]}}, "values": {"formation_energy_eV_per_atom": -1.407, "energy_above_hull_meV_per_atom": 1, "cohesive_energy_eV_per_atom": 4.58, "band_gap_eV": 0.0, "states_at_fermi_level_per_eV_per_atom": 0.14, "unenhanced_sommerfeld_coefficient_mJ_per_K2_per_mol_of_atoms": 0.34, "density_g_per_cm3": 3.13, "volume_Å3_per_atom": 17.18, "magnetic_order": "ferromagnetic", "kind_of_order_is_decided_in_this_method": false, "net_moment_μB_per_formula_unit": 4.0, "dimensions_of_bonding": 3, "is_polar": false, "nearest_neighbours_Å": {"V–S": 2.36, "Ti–S": 2.42, "Li–S": 2.56}, "neighbours": {"Li": "6 S (2 at 2.56, 2 at 2.57 and 2 at 2.64 Å) [LiS₆ octahedron, angles 82 to 103°]", "Ti": "6 S (4 at 2.42 and 2 at 2.47 Å) [TiS₆ octahedron]", "V": "6 S (2 at 2.36, 2 at 2.44 and 2 at 2.48 Å) and 1 V at 3.14 Å [VS₆ octahedron, angles 85 to 97°]", "S1": "2 V at 2.36 Å, 1 Ti at 2.47 Å and 2 Li at 2.64 Å", "S2": "1 Ti at 2.42 Å, 2 V at 2.44 and 2.48 Å and 2 Li at 2.56 and 2.57 Å"}, "shortest_distances_of_other_pairs_Å": {"Li–Li": 3.36, "Ti–V": 3.38, "Li–V": 3.66, "Li–Ti": 3.68}, "lowest_mixture_of_other_formulas": [{"formula": "Li2TiS3", "space_group": "C2/m", "share_of_atoms": 0.545, "formation_energy_eV_per_atom": -1.552, "structure_is_from": "Alexandria"}, {"formula": "V5S8", "space_group": "C2/m", "share_of_atoms": 0.295, "formation_energy_eV_per_atom": -1.2, "structure_is_from": "the Materials Project"}, {"formula": "V3S4", "space_group": "C2/m", "share_of_atoms": 0.159, "formation_energy_eV_per_atom": -1.304, "structure_is_from": "the Materials Project"}], "energy_above_that_mixture_meV_per_atom": 1}, "notes_on_the_results": {"notes": ["The states at the Fermi level are averaged over about 0.1 eV. Its bands overlap so little that this average may be what gives it most of them, so they and the Sommerfeld coefficient are only rough.", "Through its 6 S, Li shares edges with 3 Li, 2 Ti and 4 V, and corners with 2 Ti and 4 V. Through its 6 S, Ti shares edges with 4 Li and 6 V, and corners with 4 Li. Through its 6 S, V shares edges with 4 Li, 3 Ti and 3 V, and corners with 4 Li.", "The formation energy is relative to bcc Li, ω-Ti (lower in r²SCAN than its usual form), bcc V and orthorhombic S₈.", "The magnetic order is undecided, since the lowest states are too close to rank with confidence.", "It has no gap, as the valence and conduction bands overlap, by at least 0.04 eV.", "Its bands, in r²SCAN, touch or overlap only slightly, and that functional can close a real gap."]}, "run_times": {"relaxation_and_ground_state": ["The learned potential PET-OMat, first guess at the structure, which DFT may not use (11 atoms): 7 s on 4 vCPUs (AMD EPYC).", "r²SCAN single point, 2 runs (11 atoms): 13 s (60 k-points, spin-polarised) and 18 s (240 k-points, light settings) on 4 vCPUs (Intel Xeon).", "r²SCAN single point, 21 runs (spin-polarised): from 6 s (11 atoms, 294 k-points, light settings) to 57 s (22 atoms, 240 k-points) on 16 vCPUs, summing to 9.3 min.", "r²SCAN relaxation, 4 runs (spin-polarised): from 31 s (11 atoms, 245 k-points, 7 steps) to 60 s (44 atoms, 60 k-points, 5 steps) on 16 vCPUs, summing to 3.0 min.", "r²SCAN single point with band energies, 3 runs (11 atoms, 480 k-points, spin-polarised): from 28 s (bands at 36 k-points) to 53 s (bands at 366 k-points) on 16 vCPUs (Intel Xeon), summing to 2.0 min.", "Together these used 3.9 vCPU-hours."]}}